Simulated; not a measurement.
{"formula": "MnMoF5", "space_group": "C2/c", "property": "refractive index and optical absorption", "method": {"name": "r²SCAN+U by independent particles, moved to HSE06's gap, without excitons, local fields, phonons or spin–orbit coupling", "program": "dft", "known_error": "We have no test on magnets, and in our tests on 54 other crystals with direct gaps over 1.2 eV, it missed the refractive index measured below the gap by 3% on average."}, "notes": ["In a magnet one shift for all transitions is crude, and those within an ion's own shell, which colour many such crystals, are missing.", "The onsets share the error of HSE06's gap. In our tests on 44 magnetic insulators of 3d metals, HSE06 missed the measured gap, mostly an edge of absorption, by 0.7 eV on average, and was usually too wide.", "Coordinates of k are in the reciprocal axes of the conventional cell.", "The remaining notes are on the crystal's structure and ground state.", "The gap in r²SCAN+U may be too narrow, but a U on Mo or W can also open a gap in a crystal that is really a metal.", "r²SCAN+U can choose the wrong magnetic order, or give one to a crystal that really has none."], "caution": "The crystal's structure or ground state is in some doubt; see the notes after the results.", "structure": {"cell": {"a": 8.867, "b": 6.576, "c": 7.69, "beta": 114.87}, "sites": [["Mn", "4e", 0, 0.4735, 0.25], ["Mo", "4a", 0, 0, 0], ["F", "4e", 0, 0.1221, 0.25], ["F", "8f", 0.0219, 0.3062, 0.9603], ["F", "8f", 0.25, 0.4538, 0.3615]], "relaxed_in": "r²SCAN+U (U = 1.7 eV on Mn and 2.7 eV on Mo)", "starting_structure": "a calculated one from the Alexandria database"}, "values": {"refractive_index_at_long_wavelengths": 1.57, "electronic_permittivity": 2.47, "refractive_index_at_589_nm": 1.59, "refractive_index_at_589_nm_by_polarisation": {"at 3° from c": 1.56, "along b": 1.6, "nearly perpendicular to the bc plane": 1.61}, "birefringence_at_long_wavelengths": 0.039, "birefringence_at_589_nm": 0.043, "abbe_number": 44, "onset_of_direct_absorption_at_1_per_μm_eV": 4.63, "onset_above_band_gap_eV": 1.06, "onset_of_direct_absorption_at_10_per_μm_eV": 5.67, "direct_absorption_at_589_nm_per_μm": 0, "efficiency_of_an_ideal_solar_cell_0.5_μm_thick_by_direct_absorption_percent": 0.0}, "ground_state": {"method": "r²SCAN+U", "program": "dft", "energy_above_hull_meV_per_atom": 38, "magnetic_order": "ferrimagnetic", "kind_of_order_is_decided_in_this_method": false}, "notes_on_the_results": {"notes": ["The least direct gap is 3.82 eV, as in HSE06. The band gap in HSE06 is 3.57 eV, and without a phonon or the flip of a spin nothing is absorbed between the two.", "The transition across r²SCAN+U's least direct gap, at the zone-boundary point k = (1, 0, 0), is forbidden or nearly so: its Kane energy 2|p|²/m is under 0.01 eV. No transition at that point up to 3.0 eV higher has a mean Kane energy of 1 eV.", "Direct absorption that is under 1 per μm, but can still matter in a thick piece, begins at the least direct gap of 3.82 eV.", "Some polarisation reaches 1 per μm at 4.52 eV, and at 4.91 eV all of them do, a spread of 0.39 eV. The first polarisation lies along b and the last perpendicular to the bc plane, 90° apart.", "Up to 11 eV, the mean ε₂, smoothed by 0.1 eV, has peaks of 0.73 at 5.8 eV, 0.93 at 6.8 eV and 3.4 at 9.9 eV.", "The remaining notes are on the crystal's structure and ground state.", "The magnetic order is undecided, since the lowest states are too close to rank with confidence.", "The gap depends on the order: in r²SCAN+U and on the same k-points, another state, with opposed spins and no net moment, has a gap that is 0.10 eV wider."]}, "run_times": {"this_property": ["HSE06 single point with band energies (14 atoms, 45 k-points, bands at 5 k-points, spin-polarised): 41 s on 16 vCPUs (AMD EPYC).", "PBEsol+U single point (14 atoms, 16 k-points, spin-polarised): 6 s on 4 vCPUs (AMD EPYC).", "HSE06 single point (14 atoms, 45 k-points, spin-polarised): 1.9 min on 16 vCPUs (AMD EPYC).", "r²SCAN+U single point with independent-particle optics, 2 runs (14 atoms, 256 k-points, spin-polarised): 45 s (1 k-point for the optics, 45 empty bands) and 11 min (64 empty bands, k·p interpolation between the k-points) on 16 vCPUs (AMD EPYC).", "Together these used 3.7 vCPU-hours."]}}